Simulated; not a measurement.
{"formula": "NiF2", "space_group": "P4_2/mnm", "property": "sound speeds, the Debye temperature, and rough estimates of the thermal conductivity", "method": {"name": "Christoffel's equation for sound, starting from the crystal as relaxed in BEEF-vdW", "program": "VASP 6.6.1", "run_in": "BEEF-vdW", "by_quantity": ["Debye temperature, longitudinal speed of sound, transverse speed of sound: BEEF-vdW, from the elastic constants"], "in_general": "The elastic constants, from strained cells in the ground state's own method, give the speeds and the Debye temperature. Cahill's model gives the conductivity of a glass, and Slack's formula a rough one for the crystal, with no scattering calculated and the anharmonicity guessed from Poisson's ratio. In our test on 51 measured crystals, with r²SCAN's elastic constants, Slack's was typically off by a factor of 2.6, either way. The ground state's own program gives the stresses. Our own scripts fit the elastic constants to them, and apply the published formulas."}, "values": {"longitudinal_sound_speed_of_a_polycrystal_in_km/s": 5.8, "shear_sound_speed_of_a_polycrystal_in_km/s": 2.97, "Debye_mean_of_the_sound_speeds_in_km/s": 3.26, "highest_sound_speed_in_any_direction_in_km/s": 6.44, "lowest_sound_speed_in_any_direction_in_km/s": 1.9, "acoustic_impedance_of_a_polycrystal_in_MRayl": 26.2, "Debye_temperature_from_the_elastic_constants_in_K": 425, "least_lattice_thermal_conductivity_at_300_K_by_Cahill's_model_in_W/(m_K)": 1.08, "lattice_thermal_conductivity_at_300_K_by_Slack's_formula_in_W/(m_K)": 4.7}, "structure": {"cell": {"a": 4.766, "c": 3.132}, "sites": [["Ni", "2a", 0, 0, 0], ["F", "4f", 0.3036, 0.3036, 0]], "relaxed_in": "BEEF-vdW", "starting_structure": "a measured one from the Crystallography Open Database"}, "notes_on_the_results": {"notes": ["Sound, from the elastic constants by VASP's BEEF-vdW: in a polycrystal 5.80 km/s lengthwise and 2.97 in shear, from a bulk modulus of 98.6 GPa, a shear modulus of 39.8 GPa and a density of 4.51 g/cm³. Its acoustic impedance is 26.2 MRayl.", "The three waves' speeds in km/s are 5.18, 4.24 and 2.96 along a; 6.44, 2.96 and 2.96 along c. Over all directions they range from 1.90 to 6.44.", "Debye temperature: 425 K, from a mean speed of 3.26 km/s, which is over the single crystal's directions and weights the slowest waves most.", "Cahill's model gives 1.08 W/(m K) at 300 K for the conductivity that its lattice would have as a glass, which is roughly the least that it could have.", "Slack's formula gives 4.7 W/(m K) at 300 K, for 6 atoms in the primitive cell and a Grüneisen parameter of 1.92, which is only guessed from Poisson's ratio, 0.32. No scattering of phonons was calculated."]}, "run_times": {"this_calculation": ["The learned potential PET-OMat, finite-difference Hessian to precondition DFT's relaxation, 5 runs (6 atoms): 8 to 11 s each on 4 vCPUs (AMD EPYC), summing to 47 s.", "VASP, BEEF-vdW relaxation in a fixed cell for the elastic constants, 5 runs (6 atoms, 250 k-points, spin-polarised): from 62 s (2 steps) to 9.8 min (5 steps) on 16 vCPUs, summing to 22 min.", "Together these used 6.0 vCPU-hours."]}}